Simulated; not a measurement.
{"formula": "LaGaO3", "space_group": "R-3c", "property": "refractive index and optical absorption", "method": {"name": "r²SCAN by independent particles, moved to HSE06's gap, without excitons, local fields, phonons or spin–orbit coupling", "program": "dft", "known_error": "In our tests on 54 crystals with direct gaps over 1.2 eV, it missed the refractive index measured below the gap by 3% on average, while Abbe numbers were about a quarter too high, and absorption near the edge was often only half the measured."}, "notes": ["r²SCAN misplaces the f levels of La, so the transitions from or to them are unreliable.", "The remaining notes are on the crystal's structure and ground state.", "The gap in r²SCAN is typically 20 to 30% too narrow, by our tests."], "structure": {"cell": {"a": 5.531, "c": 13.351}, "sites": [["La", "6a", 0, 0, 0.25], ["Ga", "6b", 0, 0, 0], ["O", "18e", 0.4389, 0, 0.25]], "relaxed_in": "r²SCAN", "starting_structure": "a calculated one from the Materials Project"}, "values": {"refractive_index_at_long_wavelengths": 2.07, "electronic_permittivity": 4.27, "refractive_index_at_589_nm": 2.1, "refractive_index_at_589_nm_by_polarisation": {"across c": 2.12, "along c": 2.07}, "birefringence_at_long_wavelengths": 0.046, "birefringence_at_589_nm": 0.048, "abbe_number": 43, "onset_of_direct_absorption_at_1_per_μm_eV": 5.66, "onset_above_band_gap_eV": 0.19, "onset_of_direct_absorption_at_10_per_μm_eV": 6.24, "direct_absorption_at_589_nm_per_μm": 0, "efficiency_of_an_ideal_solar_cell_0.5_μm_thick_by_direct_absorption_percent": 0.0}, "ground_state": {"method": "r²SCAN", "program": "dft", "energy_above_hull_meV_per_atom": 0, "magnetic_order": "none"}, "notes_on_the_results": {"notes": ["Every transition is moved up by 1.02 eV, which makes the least direct gap 5.61 eV, as in HSE06. The band gap in HSE06 is 5.47 eV, and without phonons nothing is absorbed between the two.", "The transition across r²SCAN's least direct gap, at Γ, is allowed: its Kane energy 2|p|²/m is 2.4 eV, as a mean over polarisations (0.00 across c and 7.2 along c).", "Some polarisation reaches 1 per μm at 5.61 eV, and at 5.79 eV all of them do, a spread of 0.18 eV. By axis, it is first reached at 5.79 eV across c and 5.61 eV along c.", "Up to 13 eV, the mean ε₂, smoothed, has peaks of 4.9 at 7.2 eV and 8.0 at 9.1 eV.", "The onsets share the error of HSE06's gap. In our tests on crystals other than halides to which it gave 4 to 6 eV, HSE06 missed 14 measured band gaps by 0.4 eV on average, nearly always too narrow, and 28 edges of absorption by as much, either way."]}, "run_times": {"this_property": ["HSE06 single point with band energies (10 atoms, 50 k-points, bands at 1 k-point): 12 s on 16 vCPUs (AMD EPYC).", "r²SCAN single point with independent-particle optics, 2 runs (10 atoms, 5×5×5 k-mesh): 4 s (1 k-point for the optics, 43 empty bands) and 84 s (52 empty bands) on 4 vCPUs (AMD EPYC).", "Together these used 9.1 vCPU-minutes."]}}